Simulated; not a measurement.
{"material": "amorphous Si₈₁Ba₁₉ oxynitride with 77% N", "nominal_atomic_percent": {"Ba": 8.24, "N": 43.62, "O": 13.03, "Si": 35.11}, "how_its_cells_were_made": "The learned potential PET-MAD-S 1.6 cooled 6 melts of about 99 atoms (starting temperature 3900 to 4400 K) at 86 to 96 K/ps, with its pressure corrected to DFT's, to 45% of their starting temperature, and then to 300 K in a few ps. VASP, in r²SCAN+rVV10 without spin, then relaxed each glass's atoms and volume at 0 K. Springs kept the hot anions from pairing. So fast a quench leaves more disorder than a real glass has, and the composition may really crystallise or unmix.", "cells": 6, "density": {"method": "The volume that VASP's r²SCAN+rVV10 gave after the learned potential's quench.", "known_error": "It was 4% from the measured density (root mean square) in 45 oxide glasses and dense films.", "g_per_cm3": 3.61}, "thermal_conductivity": {"method": "Calculated by the harmonic theory of Allen and Feldman, in r²SCAN+rVV10 without spin, by our plane-wave PAW DFT code. That relaxed each cell's atoms again at its volume, to 0.003 eV/Å, and found its force constants by perturbation theory, at 500 eV and Γ. They were interpolated to 4×4×4 wavevectors, with the long-ranged forces of the Born charges. A mode's diffusivity sums its couplings to the others by the heat flux, and we gave that sum's delta function a Gaussian's standard deviation of 1.6 meV, which is four spacings of the lower half of the modes. The modes have Bose–Einstein statistics, and the structure is frozen at every temperature. Anharmonicity, the long free paths of sound waves, any electrons' heat and a film's interfaces are left out.", "known_error": "It usually reads low, and it failed its check on films. For about 55 bulk oxide glasses at room temperature, it gave a median 0.8 of the measured value, and 0.65 to 1.1 for eight in ten. About a quarter of those were measured as diffusivities, which we multiplied by our own heat capacities. For 19 oxide and nitride films the median was 0.8 too, but that range was 0.5 to 1.6, and it predicted the changes between one laboratory's films no better than assuming none. In–Zn and In–Ga–Zn oxides read 0.45 to 0.75, and no oxide of Hf or Zr could be checked. Other temperatures are nearly unchecked, and the cold values can be much lower still, as Si₃N₄'s was at 100 K.", "numerical_tests": "In tests on three to fourteen oxide cells each, other k-points, a higher cutoff or HSE06 moved the value at 300 K by under 2%. Twice the atoms moved Al₂O₃'s by 2%, and SiO₂'s by −1 ± 8%. VASP's force constants, with our own sum, agreed within 3% in two cells.", "at_300_k_w_per_m_k": 0.813, "its_standard_error_over_the_cells": 0.02, "by_cell_at_300_k_w_per_m_k": {"1": 0.893, "2": 0.794, "3": 0.768, "4": 0.834, "5": 0.8, "6": 0.787}, "thermal_diffusivity_at_300_k_mm2_per_s": 0.438, "by_temperature_w_per_m_k": {"100 K": 0.327, "150 K": 0.503, "200 K": 0.637, "250 K": 0.737, "300 K": 0.813, "400 K": 0.916, "500 K": 0.979, "600 K": 1.02}}, "minimum_thermal_conductivity": {"method": "Cahill and Pohl's formula, for comparison, with the speeds of sound from Voigt's averages of VASP's r²SCAN+rVV10 elastic constants. For those a learned potential proposed how the ions follow a strain.", "known_error": "For about 75 oxides and nitrides, the value at 300 K was a median 1.0 times the measured one, and 0.7 to 1.6 for eight in ten. Such cells' Young's moduli average about a fifth under the measured ones, so the speeds are probably a tenth low.", "longitudinal_and_transverse_speeds_km_per_s": [6.75, 3.78], "at_300_k_w_per_m_k": 1.2, "at_high_temperature_w_per_m_k": 1.4}, "thermodynamics": {"method": "Our harmonic sums over the same r²SCAN+rVV10 modes of our DFT code, at constant volume.", "known_error": "They weren't checked against measurements. They leave out anharmonicity, expansion, the glass transition and the configurational entropy.", "heat_capacity_j_per_g_k": {"100 K": 0.176, "150 K": 0.278, "200 K": 0.37, "250 K": 0.448, "300 K": 0.514, "400 K": 0.613, "500 K": 0.678, "600 K": 0.721}, "vibrational_entropy_at_300_k_j_per_k_and_mole_of_atoms": 14.2, "zero_point_energy_mev_per_atom": 99.4}, "vibrations": {"method": "Our sums over the same harmonic r²SCAN+rVV10 modes and Allen–Feldman diffusivities of our DFT code, with the cells pooled. A participation ratio is 1 where all atoms share a mode's energy equally.", "known_error": "They weren't checked against measurements. In four cells of various glasses, VASP's wavenumbers agreed within about 5 cm⁻¹ (root mean square). So small a cell describes the lowest band poorly, and overstates a localised mode's participation ratio.", "columns": ["per cent of the modes", "their mean diffusivity in mm²/s", "per cent of the conductivity at 300 K", "their mean participation ratio at Γ", "per cent of the infrared intensity at Γ, by the Born charges of every cell"], "by_wavenumber_per_cm": {"0 to 100": [7.3, 0.443, 12.0, 0.06, 0.8], "100 to 200": [9.4, 0.577, 19.6, 0.35, 1.5], "200 to 300": [11.4, 0.568, 21.7, 0.44, 1.6], "300 to 400": [12.8, 0.513, 19.6, 0.46, 3.4], "400 to 500": [11.3, 0.416, 12.3, 0.43, 6.5], "500 to 600": [7.8, 0.315, 5.4, 0.37, 5.6], "600 to 700": [7.4, 0.237, 3.1, 0.3, 7.8], "700 to 800": [7.9, 0.184, 2.0, 0.25, 14.6], "800 to 900": [8.3, 0.205, 1.9, 0.24, 20.5], "900 to 1000": [6.7, 0.214, 1.2, 0.18, 18.1], "1000 to 1100": [6.0, 0.211, 0.8, 0.13, 12.3], "1100 to 1200": [3.1, 0.163, 0.3, 0.08, 5.2], "1200 to 1300": [0.7, 0.078, 0.0, 0.03, 1.8], "1300 to 1400": [0.1, 0.021, 0.0, 0.01, 0.3]}}, "dielectric_response": {"method": "Perturbation theory in r²SCAN+rVV10 by our DFT code, on a shifted 2×2×2 mesh, with the ions' part from the harmonic modes at Γ. One soft mode can dominate that part in a cell, so these are medians over every cell.", "known_error": "These weren't themselves checked against measurements. In 356 oxide cells both constants were a median 2% above those of a method in VASP, whose static constant erred by about 25% against measured oxides. That one was 1.6 to 1.8 times too high for five of nine films with much La or Zr, and only 0.4 to 0.6 of the four highest measured constants, those of Nb₂O₅, SrTa₂O₆, LaLuO₃ and a bismuth borate.", "electronic_dielectric_constant": 3.73, "static_dielectric_constant": 10.2, "mean_born_charges_e": {"Ba": 2.73, "N": -2.39, "O": -2.05, "Si": 3.07}}, "run_times": ["r²SCAN+rVV10 relaxation, perturbation theory with a field and Allen–Feldman sums in our DFT code, 6 runs (97 to 104 atoms): 356 to 433 s each on 16 vCPUs (AMD EPYC)."]}